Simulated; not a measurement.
{"formula": "WO3", "space_group": "R-3c", "property": "spin–orbit splittings at the band edges", "method": {"name": "r²SCAN with spin–orbit coupling", "program": "dft", "known_error": "In our tests on 11 semiconductors with no atom heavier than tellurium, r²SCAN's split-off energies were typically 5% under the measured ones (in Carrier and Wei, arXiv:cond-mat/0403409), while its gaps are usually too narrow, and its spin splittings have had only one test against measurement (Sakano et al., arXiv:1205.3005)."}, "notes": ["The bands, and so the gap, were made self-consistent with spin–orbit coupling, with no atom moved.", "The crystal has an inversion, which with time reversal keeps every level twofold, so no band's spins are split.", "Coordinates of k are in the reciprocal axes of the conventional cell.", "The remaining notes are on the crystal's structure and ground state.", "The gap in r²SCAN is typically 20 to 30% too narrow, by our tests.", "With spin–orbit coupling a gap in r²SCAN is usually too narrow, so it needn't be nearer the real one than the gap without."], "caution": "The crystal's structure or ground state is in some doubt; see the notes after the results.", "values": {"r²SCAN_gap_without_the_coupling_eV": 1.35, "r²SCAN_gap_with_the_coupling_eV": 1.24, "valence_top_at": "near k = (0, 0.31, 0.44)", "conduction_bottom_at": "Γ", "valence_spin_splitting_meV": 0, "valence_spin_splitting_coefficient_α_eV_Å": 0, "conduction_spin_splitting_meV": 0, "conduction_spin_splitting_coefficient_α_eV_Å": 0}, "measured": ["Measured on WO3 (P21/c): band gap 2.76 eV.", "Measured on WO3 (P21/c): band gap 2.8 eV (n-type).", "Measured on WO3 (phase not stated): band gap 2.7 eV (indirect, approximate)."], "structure": {"cell": {"a": 5.245, "c": 13.153}, "sites": [["W", "6b", 0, 0, 0], ["O", "18e", 0.4353, 0, 0.25]], "relaxed_in": "r²SCAN", "starting_structure": "a calculated one from the Open Quantum Materials Database"}, "ground_state": {"method": "r²SCAN", "program": "dft", "energy_above_hull_meV_per_atom": 40, "magnetic_order": "none"}, "notes_on_the_results": {"notes": ["Without the coupling, neither edge is a threefold level that lies clear of the other bands, so no split-off energy is given.", "The remaining notes are on the crystal's structure and ground state.", "The crystal lies 40 meV per atom above another structure of this formula, a measured one (COD 2106293) in space group P-1."]}, "run_times": {"this_property": ["r²SCAN+SOC single point with band energies (8 atoms, 108 k-points, with a search for the band edges over many further k-points): 5 s on 16 vCPUs (AMD EPYC)."]}}